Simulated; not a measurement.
{"formula": "RbK2InBr4", "space_group": "P2/m", "property": "Bader charges", "method": {"name": "r²SCAN+rVV10, with Bader's analysis of the density", "program": "our DFT code", "known_error": "In our tests on over 100 crystals, our DFT code's and VASP's mean charges of an element differed by 0.01 e in the median, and by about 0.3 e at most, in perchlorates, where our DFT code's match a calculation with all the electrons."}, "notes": ["A Bader charge is not an oxidation state: in a salt it's usually smaller, and in an alloy it also counts how the atoms share the space.", "Our own script averages the atoms' charges, and gives any maximum of the density on a bond between two like atoms of a non-metal or metalloid to those atoms.", "The remaining notes are on the crystal's structure and ground state.", "The gap of a halide in r²SCAN+rVV10 is typically 25 to 35% too narrow, by our tests."], "structure": {"cell": {"a": 8.073, "b": 4.672, "c": 8.165, "beta": 109.28}, "sites": [["Rb", "1a", 0, 0, 0], ["K", "1f", 0, 0.5, 0.5], ["K", "1g", 0.5, 0, 0.5], ["In", "1e", 0.5, 0.5, 0], ["Br", "2m", 0.2515, 0, 0.7423], ["Br", "2n", 0.258, 0.5, 0.2602]], "relaxed_in": "r²SCAN+rVV10", "starting_structure": "a calculated one from the Alexandria database"}, "values": {"mean_charges_e": {"Rb": 0.83, "K": 0.84, "In": 0.72, "Br": -0.81}, "mean_basin_volumes_Å3": {"Rb": 28.7, "K": 22.0, "In": 33.3, "Br": 46.1}}, "ground_state": {"method": "r²SCAN+rVV10", "program": "our DFT code", "energy_above_hull_meV_per_atom": 29, "magnetic_order": "none"}, "run_times": {"this_property": ["Our DFT code, r²SCAN+rVV10 single point with Bader charges (8 atoms, 140 k-points): 22 s on 4 vCPUs (Intel Xeon)."]}}